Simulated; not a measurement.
{"property": "hyperfine couplings of a paramagnetic defect, as ESR and ENDOR would see them", "host": "wurtzite GaN", "formula": "GaN", "defect": "Be on a site of Ga next to a vacancy of Ga", "symbol": "Be_Ga–v_Ga", "charge": -2, "spin_S": "1", "method": "Every coupling is calculated by DFT, and not measured, in the plane-wave PAW program VASP 6.6.1 (a patched build), with the tensors as in Szász, Hornos, Marsman and Gali (Phys. Rev. B 88, 075202). Each is under its method's name: the screened hybrid HSE06; DD-PBE0, an unscreened hybrid with a share of 1/ε∞ = 0.184 of exact exchange (with ε∞ from r²SCAN in our DFT code); the meta-GGA r²SCAN; or the GGA PBEsol. With less exact exchange a trapped carrier tends to spread further. The cell has 156 sites, on r²SCAN's lattice from our DFT code, with the Γ point alone, a cutoff of 405 eV and the PAW files Be_sv, Ga_d_GW and N. The starting structure and the spin came from an earlier search over sites, shapes and spins, in r²SCAN and HSE06 in our DFT code. HSE06 relaxed it at that spin, aiming at forces under 0.05 eV/Å. Each method was then made self-consistent at that one structure and spin, from HSE06's orbitals. To show the one k-point's error, which is probably smaller in the hybrids, PBEsol was also run on a 2×2×2 Monkhorst–Pack mesh. The contact term includes VASP's perturbative term for the core's polarisation at N, which VASP finds with a GGA's potential in every method. It leaves out the frozen core's polarisation at Ga. No zero-field splitting is given, since this method can't give one for spins on heavier atoms or on separate anions. The calculation is scalar-relativistic, with no spin–orbit coupling, and so has no g shift and no orbital term. It has no vibrations either. Nuclear spins, moments and abundances are from EasySpin's table, after Stone (IAEA INDC(NDS)-0658 and 0650).", "lab_check": "For nuclei other than transition-metal guests' own, the method passed its check against 73 measured couplings of 45 centres: HSE06's median error in a coupling's size was 7%, with 65 within 30%. DD-PBE0's was 7%, r²SCAN's 10% and PBEsol's 19%. HSE06's median error in 16 measured quadrupole couplings' sizes was 8%, and 58 of 71 centres had the point group of their source's model. Signs weren't checked, and many of the measured values were read from abstracts or from others' tables. Another 8 measured centres have no finished calculation.", "known_error": "In tests in HSE06 on a few centres, the largest coupling of the atom with the most spin changed by up to 7% in a cell twice as large (5 centres, in SiC, AlN, Si₃N₄ and HfO₂), by up to 3% with a higher cutoff and finer grids (9 centres), and by under 1% when relaxed further (10). In the first two of those tests, weaker couplings changed by up to 11% and 6%. All of those were at the Γ point. For five more centres in smaller cells of InGaZnO₄, In₂O₃ and ZnO, three of them at a mean-value point, the higher cutoff and finer grids changed none by over 4%. In narrower gaps the spin reaches further, and the errors are larger: for Se⁺ in Si, in PBEsol, 512 sites on a mesh changed the nearest Si's coupling by about 20%, and a weaker one by over a factor of two. Each PAW file was tested on a few small radicals or free ions, against all-electron X2C in PySCF in the same functional, with the coupling's operator by our own code. Each isotope below has VASP's error in a for the worst test with s-like spin, and for the worst with pure p or d spin, whose a comes from polarisation alone, where there was such a test. Those errors are percentages of the all-electron HSE06 value, and a positive one lies on the side away from zero. With p or d spin, much of r²SCAN's and PBEsol's difference from HSE06 in a is this error in the core's treatment, so b and the atoms' spins compare the functionals more fairly. The field gradients weren't tested in that way. Quadrupole couplings of B, Zn, Ga, Ge and In may be somewhat off. Searching 61 defects again, with three times the random moves, found a lower state at 7 of their 183 stable charges (4%).", "definitions": "Couplings are for H = S·A·I, with the state's whole spin S, and include the sign of the isotope's magnetic moment. The isotropic part a is the contact term. The axial part b is half of the dipolar principal value of largest size, so an axial tensor has a + 2b along its axis and a − b across it. At g = 2, 28.0 MHz splits a line by 1 mT. Vzz is the electric field gradient's principal value of largest size, and η is |Vxx − Vyy|/|Vzz|. In the methods other than HSE06, b and Vzz are from the principal values whose axes lie nearest to HSE06's. An atom's spin is the net spin, in electrons, of all the space that is nearer to it than to any other atom, so a vacancy's is shared among its neighbours. The parts by angular momentum are those within its PAW sphere, which misses much of a diffuse orbital and can take in some of a neighbour's. Places are in Å from the defect's middle. They and the axes are in the Cartesian frame of the primitive cell below. A small v is a vacancy.", "notes": ["The quadrupole coupling of Be may be somewhat too large, through its PAW file.", "In r²SCAN the a of Be is a little rough. "], "structure_in_HSE06": {"in_words": "One Be lies on a 4-fold site of Ga, with 4 N at 1.76 to 1.82 Å. A 4-fold site of Ga is empty, 3.24 Å from the Be.", "atoms_as_element_x_y_z_spin": ["Be -0.80 -1.41 0.01 0.00", "N -1.02 0.19 -0.69 0.87", "N -0.80 -1.37 1.83 0.00", "N 0.69 -2.22 -0.61 0.00", "N -2.30 -2.24 -0.62 0.05", "N 0.81 3.37 -0.71 0.04", "N 0.81 1.39 2.07 0.05", "N 2.61 0.37 -0.73 0.84"]}, "spin_on_all_atoms_by_element": {"HSE06": {"Be": -0.01, "Ga": -0.02, "N": 2.02}, "DD-PBE0": {"Be": 0.0, "Ga": -0.01, "N": 2.02}, "r²SCAN": {"Be": -0.01, "Ga": -0.03, "N": 2.03}, "PBEsol": {"Be": 0.0, "Ga": 0.02, "N": 1.99}, "PBEsol on the mesh": {"Be": 0.0, "Ga": 0.02, "N": 1.98}}, "isotopes": {"⁹Be": {"I": "3/2", "γ/2π_MHz/T": -5.983, "Q_barn": 0.0529, "natural_abundance_percent": 100.0, "tests_on_radicals": {"with s-like spin": {"all_electron_a_in_HSE06_MHz": -180, "VASP's_error_percent": {"HSE06": 0, "r²SCAN": -8, "PBEsol": 1}}, "VASP's_error_in_b_in_HSE06_percent": -4}}, "⁶⁹Ga": {"I": "3/2", "γ/2π_MHz/T": 10.248, "Q_barn": 0.171, "natural_abundance_percent": 60.108, "tests_on_radicals": {"with s-like spin": {"all_electron_a_in_HSE06_MHz": 1783, "VASP's_error_percent": {"HSE06": -1, "r²SCAN": -3, "PBEsol": 0}}, "with pure p spin": {"all_electron_a_in_HSE06_MHz": -310, "VASP's_error_percent": {"HSE06": 22, "r²SCAN": 31, "PBEsol": 5}}, "VASP's_error_in_b_in_HSE06_percent": -2}}, "¹⁴N": {"I": "1", "γ/2π_MHz/T": 3.078, "Q_barn": 0.02044, "natural_abundance_percent": 99.632, "tests_on_radicals": {"with s-like spin": {"all_electron_a_in_HSE06_MHz": 127, "VASP's_error_percent": {"HSE06": 2, "r²SCAN": 13, "PBEsol": 5}}, "with pure p spin": {"all_electron_a_in_HSE06_MHz": 26.2, "VASP's_error_percent": {"HSE06": 6, "r²SCAN": 67, "PBEsol": 22}}, "VASP's_error_in_b_in_HSE06_percent": 3}}}, "about_the_shells": "No symmetry was imposed on the runs. The approximate point group has those of the crystal's operations that keep the nearby atoms within 0.07 Å (0.2 Å in a flexible network, if its bonds match), and the main spins and their couplings within 15%, in HSE06 or on a mesh if one was run. Spins and tensors are averaged over it, since the supercell and its k-point often have less symmetry than the defect. Where they split like nuclei by more than that, the group found is too low. A shell is the nuclei of one element that lie about as far from the defect's middle and whose principal values match within about 5% of the largest, by symmetry or by chance. Its values are their mean, and its place, neighbours and axis are those of one of them. Only the defect's own atoms, those with the most spin and the most strongly coupled are given, and none that lies nearly as close to the defect's image in the next cell. The values are for one frozen structure, whose spin can be gathered on fewer atoms than ESR finds. A real centre that hops or tunnels between like distortions shows their average, and one on another of the host's sites may differ.", "approximate_point_group": "C1", "shells": [{"nucleus": "⁹Be", "count": 1, "role": "the defect's own", "place_Å": "-0.80 -1.41 0.01", "from_the_nearest_atom_with_the_most_spin_Å": 1.76, "neighbours": "4 N at 1.76 to 1.82 Å", "spin_on_each_atom": {"HSE06": -0.005, "DD-PBE0": -0.004, "r²SCAN": -0.007, "PBEsol": -0.002, "PBEsol on the mesh": -0.002}, "spin_in_its_sphere_in_HSE06": {"s": -0.003, "p": -0.007}, "isotropic_a_MHz": {"HSE06": 2.26, "DD-PBE0": 2.16, "r²SCAN": 2.57, "PBEsol": 1.81, "PBEsol on the mesh": 1.78}, "axial_b_MHz": {"HSE06": -0.59, "DD-PBE0": -0.58, "r²SCAN": -0.56, "PBEsol": -0.5, "PBEsol on the mesh": -0.5}, "principal_values_in_HSE06_MHz": [3.05, 2.64, 1.08], "axis_of_b_in_HSE06": "-0.14 0.89 -0.43", "quadrupole_coupling_eQVzz/h_MHz": {"HSE06": 0.17, "DD-PBE0": 0.17, "r²SCAN": 0.17, "PBEsol": 0.19, "PBEsol on the mesh": 0.19}}, {"nucleus": "⁶⁹Ga", "count": 1, "place_Å": "-2.36 1.38 0.00", "from_the_nearest_atom_with_the_most_spin_Å": 1.92, "neighbours": "4 N at 1.92 to 1.97 Å", "spin_on_each_atom": {"HSE06": -0.004, "DD-PBE0": -0.004, "r²SCAN": -0.006, "PBEsol": -0.001, "PBEsol on the mesh": -0.002}, "spin_in_its_sphere_in_HSE06": {"s": -0.007, "p": -0.012, "d": 0.009}, "isotropic_a_MHz": {"HSE06": -59.9, "DD-PBE0": -57.4, "r²SCAN": -61.7, "PBEsol": -53.2, "PBEsol on the mesh": -52.6}, "axial_b_MHz": {"HSE06": 0.96, "DD-PBE0": 0.9, "r²SCAN": 1.01, "PBEsol": 0.89, "PBEsol on the mesh": 0.9}, "principal_values_in_HSE06_MHz": [-61.3, -60.5, -58.0], "axis_of_b_in_HSE06": "0.47 0.77 0.43", "quadrupole_coupling_eQVzz/h_MHz": {"HSE06": -13.8, "DD-PBE0": -13.9, "r²SCAN": -14.1, "PBEsol": -14.9, "PBEsol on the mesh": -14.9}, "η_in_HSE06": 0.91}, {"nucleus": "⁶⁹Ga", "count": 1, "place_Å": "-0.78 0.46 -2.58", "from_the_nearest_atom_with_the_most_spin_Å": 1.93, "neighbours": "4 N at 1.93 to 1.97 Å", "spin_on_each_atom": {"HSE06": -0.001, "DD-PBE0": -0.001, "r²SCAN": -0.004, "PBEsol": 0.001, "PBEsol on the mesh": 0.001}, "spin_in_its_sphere_in_HSE06": {"s": -0.006, "p": -0.011, "d": 0.011}, "isotropic_a_MHz": {"HSE06": -58.3, "DD-PBE0": -55.8, "r²SCAN": -60.7, "PBEsol": -51.9, "PBEsol on the mesh": -51.6}, "axial_b_MHz": {"HSE06": 2.08, "DD-PBE0": 2.06, "r²SCAN": 2.09, "PBEsol": 2.07, "PBEsol on the mesh": 2.06}, "principal_values_in_HSE06_MHz": [-61.3, -59.4, -54.1], "axis_of_b_in_HSE06": "0.79 0.46 -0.41", "quadrupole_coupling_eQVzz/h_MHz": {"HSE06": -11.9, "DD-PBE0": -11.9, "r²SCAN": -11.8, "PBEsol": -12.7, "PBEsol on the mesh": -12.6}, "η_in_HSE06": 0.47}, {"nucleus": "¹⁴N", "count": 1, "place_Å": "2.61 0.37 -0.73", "from_the_nearest_atom_with_the_most_spin_Å": 3.63, "neighbours": "3 Ga at 1.92 to 1.93 Å", "spin_on_each_atom": {"HSE06": 0.845, "DD-PBE0": 0.809, "r²SCAN": 0.775, "PBEsol": 0.621, "PBEsol on the mesh": 0.62}, "spin_in_its_sphere_in_HSE06": {"s": 0.024, "p": 0.538}, "isotropic_a_MHz": {"HSE06": 18.5, "DD-PBE0": 16.8, "r²SCAN": 29.4, "PBEsol": 11.7, "PBEsol on the mesh": 11.7}, "core's_part_of_a_in_HSE06_MHz": -19.6, "axial_b_MHz": {"HSE06": 19.2, "DD-PBE0": 18.6, "r²SCAN": 18.0, "PBEsol": 14.1, "PBEsol on the mesh": 14.0}, "principal_values_in_HSE06_MHz": [56.9, -0.8, -0.68], "axis_of_b_in_HSE06": "0.80 -0.50 -0.32", "quadrupole_coupling_eQVzz/h_MHz": {"HSE06": 4.12, "DD-PBE0": 3.85, "r²SCAN": 3.52, "PBEsol": 2.19, "PBEsol on the mesh": 2.16}, "η_in_HSE06": 0.04}, {"nucleus": "¹⁴N", "count": 1, "role": "the one with the most spin in HSE06", "place_Å": "-1.02 0.19 -0.69", "neighbours": "1 Be at 1.76 Å and 2 Ga at 1.92 to 1.93 Å", "spin_on_each_atom": {"HSE06": 0.871, "DD-PBE0": 0.851, "r²SCAN": 0.842, "PBEsol": 0.744, "PBEsol on the mesh": 0.744}, "spin_in_its_sphere_in_HSE06": {"s": 0.022, "p": 0.551}, "isotropic_a_MHz": {"HSE06": 16.0, "DD-PBE0": 14.7, "r²SCAN": 28.6, "PBEsol": 11.2, "PBEsol on the mesh": 11.3}, "core's_part_of_a_in_HSE06_MHz": -20.0, "axial_b_MHz": {"HSE06": 19.6, "DD-PBE0": 19.4, "r²SCAN": 19.3, "PBEsol": 16.7, "PBEsol on the mesh": 16.7}, "principal_values_in_HSE06_MHz": [55.3, -3.87, -3.48], "axis_of_b_in_HSE06": "0.81 0.50 0.32", "quadrupole_coupling_eQVzz/h_MHz": {"HSE06": 4.44, "DD-PBE0": 4.32, "r²SCAN": 4.19, "PBEsol": 3.42, "PBEsol on the mesh": 3.42}, "η_in_HSE06": 0.29}, {"nucleus": "⁶⁹Ga", "count": 1, "place_Å": "2.38 0.50 -2.65", "from_the_nearest_atom_with_the_most_spin_Å": 3.94, "neighbours": "4 N at 1.92 to 1.95 Å", "spin_on_each_atom": {"HSE06": -0.002, "DD-PBE0": -0.002, "r²SCAN": -0.004, "PBEsol": 0.001, "PBEsol on the mesh": 0.001}, "spin_in_its_sphere_in_HSE06": {"s": -0.006, "p": -0.011, "d": 0.01}, "isotropic_a_MHz": {"HSE06": -49.2, "DD-PBE0": -46.7, "r²SCAN": -49.6, "PBEsol": -38.2, "PBEsol on the mesh": -37.7}, "axial_b_MHz": {"HSE06": 1.64, "DD-PBE0": 1.61, "r²SCAN": 1.53, "PBEsol": 1.52, "PBEsol on the mesh": 1.51}, "principal_values_in_HSE06_MHz": [-51.7, -50.1, -45.9], "axis_of_b_in_HSE06": "0.74 -0.40 0.53", "quadrupole_coupling_eQVzz/h_MHz": {"HSE06": -10.3, "DD-PBE0": -10.3, "r²SCAN": -10.1, "PBEsol": -10.5, "PBEsol on the mesh": -10.5}, "η_in_HSE06": 0.79}, {"nucleus": "⁶⁹Ga", "count": 1, "place_Å": "4.01 1.45 0.02", "from_the_nearest_atom_with_the_most_spin_Å": 5.23, "neighbours": "4 N at 1.92 to 1.96 Å", "spin_on_each_atom": {"HSE06": -0.005, "DD-PBE0": -0.004, "r²SCAN": -0.007, "PBEsol": -0.002, "PBEsol on the mesh": -0.002}, "spin_in_its_sphere_in_HSE06": {"s": -0.006, "p": -0.011, "d": 0.009}, "isotropic_a_MHz": {"HSE06": -50.8, "DD-PBE0": -48.1, "r²SCAN": -50.3, "PBEsol": -38.7, "PBEsol on the mesh": -38.1}, "axial_b_MHz": {"HSE06": 0.48, "DD-PBE0": 0.43, "r²SCAN": 0.53, "PBEsol": 0.63, "PBEsol on the mesh": 0.56}, "principal_values_in_HSE06_MHz": [-51.4, -51.2, -49.8], "axis_of_b_in_HSE06": "-0.46 0.75 0.47", "quadrupole_coupling_eQVzz/h_MHz": {"HSE06": 12.7, "DD-PBE0": 12.6, "r²SCAN": 12.3, "PBEsol": 12.1, "PBEsol on the mesh": 11.9}, "η_in_HSE06": 0.22}, {"nucleus": "⁶⁹Ga", "count": 1, "place_Å": "2.30 -1.38 0.02", "from_the_nearest_atom_with_the_most_spin_Å": 3.74, "neighbours": "4 N at 1.92 to 1.99 Å", "spin_on_each_atom": {"HSE06": -0.005, "DD-PBE0": -0.005, "r²SCAN": -0.007, "PBEsol": -0.002, "PBEsol on the mesh": -0.002}, "spin_in_its_sphere_in_HSE06": {"s": -0.006, "p": -0.011, "d": 0.009}, "isotropic_a_MHz": {"HSE06": -48.7, "DD-PBE0": -46.5, "r²SCAN": -49.0, "PBEsol": -38.5, "PBEsol on the mesh": -37.0}, "axial_b_MHz": {"HSE06": 0.41, "DD-PBE0": 0.36, "r²SCAN": 0.47, "PBEsol": 0.64, "PBEsol on the mesh": 0.61}, "principal_values_in_HSE06_MHz": [-49.4, -48.9, -47.9], "axis_of_b_in_HSE06": "0.89 0.02 -0.45", "quadrupole_coupling_eQVzz/h_MHz": {"HSE06": 20.8, "DD-PBE0": 20.6, "r²SCAN": 20.3, "PBEsol": 20.2, "PBEsol on the mesh": 20.1}, "η_in_HSE06": 0.58}], "agreement_between_methods": {"about": "Each is against HSE06. The overlap is 1 − Σ|s − s′|/Σ(|s| + |s′|) over all atoms, and is 1 where their spins are the same. The counts and the mean are over the shells above that have a principal value of 5 MHz or more in HSE06, and the mean is of the changes' sizes, in the principal value whose axis lies nearest to that of HSE06's largest.", "DD-PBE0": {"overlap_of_the_atoms'_spins": 0.97, "shells_with_the_same_sign_of_a": "7 of 7", "same_strongest_shell": true, "mean_change_in_the_largest_principal_value_percent": 5}, "r²SCAN": {"overlap_of_the_atoms'_spins": 0.95, "shells_with_the_same_sign_of_a": "7 of 7", "same_strongest_shell": false, "mean_change_in_the_largest_principal_value_percent": 7}, "PBEsol": {"overlap_of_the_atoms'_spins": 0.83, "shells_with_the_same_sign_of_a": "7 of 7", "same_strongest_shell": true, "mean_change_in_the_largest_principal_value_percent": 19}}, "host_crystal": {"space_group": "P6_3mc", "primitive_cell_Å": ["3.1839 0.0000 0.0000", "-1.5920 2.7574 0.0000", "0.0000 0.0000 5.1846"], "supercell_matrix": [[3, -1, 1], [-2, -3, 2], [1, -2, -2]], "nearest_image_Å": 12.6}, "run_times": ["a rough start in PBEsol or PBEsol+U, an HSE06 relaxation, and the couplings in HSE06 and then in the three other methods, and in PBEsol on a mesh, in VASP (155 atoms): 16,905 s on 32 vCPUs (Intel Xeon)."]}